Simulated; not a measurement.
{"formula": "BaSrCrSnO6", "space_group": "F-43m", "property": "magnetic ground state among collinear orders", "method": {"name": "r²SCAN+U (U = 1 eV on Cr)", "program": "dft", "known_error": "On oxides and halides with a U in our tests, it told rightly whether a magnet has a net moment or is an antiferromagnet in 158 of 184, missed measured ordered moments by 0.3 μB on average, and gave an order to 10 of 11 that really have none. Its competing phases and elements may have used any of our builds. Put on one zero, their energies agreed within 0.13 meV per atom in nine of ten, but about one magnetic run in fifty ended in another state."}, "notes": ["The moments are spins alone, and a site's is that within a sphere whose radius is about 0.4 of its atom's shortest bond.", "The values with spin–orbit coupling rest on a further run, with no atom moved and the spins started along c. All the others leave it out."], "caution": "Some of these results are doubtful; see the notes after them.", "values": {"magnetic_order": "ferromagnetic", "kind_of_order_is_decided_in_this_method": true, "net_moment_μB_per_formula_unit": 2.0, "magnetisation_T": 0.18, "site_moments_μB": {"Cr": 1.73}, "with_spin_orbit": {"sizes_of_spin_moments_μB": {"Cr": 1.73}, "net_spin_moment_μB_per_formula_unit": 2.0}, "without_it_on_the_same_k_points": {"sizes_of_spin_moments_μB": {"Cr": 1.73}, "net_spin_moment_μB_per_formula_unit": 2.0}, "list_of_orders": [{"order": "parallel spins", "energy_meV_per_magnetic_atom": 0}, {"order": "spins opposed in half of the Cr–Cr pairs at 5.64 Å", "energy_meV_per_magnetic_atom": 3.1}, {"order": "spins opposed in 7/12 of the Cr–Cr pairs at 5.64 Å", "energy_meV_per_magnetic_atom": 4.2}, {"order": "spins opposed in 2/3 of the Cr–Cr pairs at 5.64 Å", "energy_meV_per_magnetic_atom": 5.0}]}, "structure": {"cell": {"a": 7.972}, "sites": [["Ba", "4a", 0, 0, 0], ["Sr", "4b", 0.5, 0.5, 0.5], ["Cr", "4c", 0.25, 0.25, 0.25], ["Sn", "4d", 0.75, 0.75, 0.75], ["O", "24g", 0.0077, 0.25, 0.25]], "relaxed_in": "r²SCAN+U (U = 1 eV on Cr)", "starting_structure": "a calculated one from the Alexandria database"}, "ground_state": {"method": "r²SCAN+U", "program": "dft", "energy_above_hull_meV_per_atom": 86}, "notes_on_the_results": {"notes": ["By their coarse meshes of k-points, the list's energies can be several meV off.", "This is the lowest state found from eight collinear starts. The list's distances and energies, per Cr, are from rougher runs with fewer k-points, on the structure relaxed from parallel spins. With the two compared states relaxed and with the full k-points, the best other state lies 2.9 meV per Cr higher. The list leaves out the state without moments, which lies at +1767.", "The electrons with a U may settle in several states, and this is the lowest that a search found in this cell. The orbitals with a U have less symmetry than the starting structure, and the atoms were free to follow. A run that starts from free atoms' orbitals, with high parallel spins, ends instead in a metal. That lies 11 meV per atom above the lowest state that a search of the orbitals finds, with both on a starting guess that a learned potential had relaxed and DFT hadn't.", "In our tests on oxides of tetravalent or pentavalent Cr, so narrow a gap in r²SCAN with a U was typically a quarter of HSE06's. So it may be several times too narrow, though the only one that we could set against measurement was too wide."]}}